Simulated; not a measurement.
{"formula": "La2MgGeO6", "space_group": "R-3", "property": "Seebeck coefficient against doping and temperature", "of": {"carriers": "electrons"}, "method": {"name": "Boltzmann equation at a constant relaxation time, on r²SCAN's bands with spin–orbit coupling", "program": "The DFT code and BoltzTraP2 26.3.1"}, "notes": ["BoltzTraP2 interpolated the bands from 403 k-points that symmetry leaves distinct, and misses further points near the edges by about 1 meV.", "Each mass is that of one parabolic band with as many electrons and the same conductivity or Seebeck coefficient.", "The values without an axis are for grains of all orientations side by side.", "While one sign of carrier conducts, the coefficient depends on how the relaxation time changes with energy, and not on its length. The second set of values has scattering in proportion to the density of states, which in doped crystals missed measurements by more, nearly always falling short, and sometimes had the wrong sign.", "Doping only moves the Fermi level in the static crystal's bands, which is crude at 10²¹ per cm³. Phonon drag and polarons are left out, and whether the crystal can be so doped or so heated isn't calculated.", "The remaining notes are on the crystal's structure and ground state.", "The gap in r²SCAN is typically 20 to 30% too narrow, by our tests."], "caution": "Some of these results are doubtful; see the notes after them.", "values": {"net_doping_per_cm3": [1e+18, 1e+19, 1e+20, 1e+21], "seebeck_coefficient_microvolt_per_K": {"300 K": [-627, -430, -239, -80], "600 K": [-728, -529, -333, -150], "900 K": [-799, -601, -403, -211]}, "seebeck_coefficient_with_scattering_by_density_of_states_microvolt_per_K": {"300 K": [-549, -353, -172, -28], "600 K": [-661, -463, -267, -87], "900 K": [-740, -542, -344, -152]}, "seebeck_coefficient_by_axis_microvolt_per_K": {"a": {"300 K": [-626, -428, -237, -76], "600 K": [-723, -525, -328, -144], "900 K": [-794, -595, -398, -205]}, "c": {"300 K": [-630, -433, -242, -86], "600 K": [-735, -537, -341, -160], "900 K": [-808, -610, -412, -220]}}, "conductivity_over_relaxation_time_1e18_per_ohm_m_s": {"300 K": [0.013, 0.13, 1.3, 11], "600 K": [0.0083, 0.083, 0.81, 6.4], "900 K": [0.004, 0.04, 0.39, 3.4]}, "conductivity_over_relaxation_time_by_axis_1e18_per_ohm_m_s": {"a": {"300 K": [0.013, 0.13, 1.3, 10], "600 K": [0.0078, 0.078, 0.76, 5.9], "900 K": [0.0037, 0.036, 0.36, 3.1]}, "c": {"300 K": [0.014, 0.14, 1.4, 12], "600 K": [0.0094, 0.093, 0.91, 7.4], "900 K": [0.0047, 0.047, 0.46, 4.0]}}, "fermi_level_above_the_conduction_band_bottom_eV": {"300 K": [-0.12, -0.06, 0.01, 0.11], "600 K": [-0.32, -0.2, -0.08, 0.06], "900 K": [-0.57, -0.39, -0.21, -0.02]}, "conductivity_mass_in_electron_masses": {"300 K": [2.1, 2.1, 2.2, 2.6], "600 K": [3.4, 3.4, 3.5, 4.4], "900 K": [7.1, 7.1, 7.2, 8.3]}, "seebeck_mass_in_electron_masses": {"300 K": [2.8, 2.8, 2.9, 2.8], "600 K": [3.1, 3.1, 3.1, 3.1], "900 K": [3.6, 3.6, 3.6, 3.5]}, "highest_power_factor_over_relaxation_time_1e10_W_per_m_K2_s": {"300 K": 9.2, "600 K": 15, "900 K": 15}, "doping_at_that_power_factor_per_cm3": {"300 K": 3e+20, "600 K": 7e+20, "900 K": 1e+21}, "seebeck_coefficient_at_that_power_factor_microvolt_per_K": {"300 K": -150, "600 K": -181, "900 K": -211}, "gap_of_these_bands_eV": 4.87}, "structure": {"cell": {"a": 5.521, "c": 13.334}, "sites": [["La", "6c", 0, 0, 0.2506], ["Mg", "3a", 0, 0, 0], ["Ge", "3b", 0, 0, 0.5], ["O", "18f", 0.0148, 0.4494, 0.2477]], "relaxed_in": "r²SCAN", "starting_structure": "a measured one from the Crystallography Open Database"}, "ground_state": {"method": "r²SCAN", "program": "dft", "energy_above_hull_meV_per_atom": 0, "magnetic_order": "none"}, "notes_on_the_results": {"notes": ["The bands have a gap of 4.87 eV, against a gap of 4.88 eV without spin–orbit coupling. r²SCAN puts empty f bands too low and filled ones too high, so these results would be unreliable if the narrow f bands of La lay near a band edge, which this calculation doesn't tell.", "Within 0.3 eV of their bottom, the conduction bands have minima at Γ (one valley) and at Γ (one valley, 0.03 eV higher).", "The highest power factor is sought among the dopings of 10¹⁷ to 10²¹ per cm³ that give the coefficient the carriers' own sign, and leave the Fermi level within 0.5 eV of the gap. At 900 K it is still rising at one of those limits.", "The remaining notes are on the crystal's structure and ground state.", "The crystal's relaxation began in space group R3 with 10 atoms in the primitive cell, and ended within 0.03 Å of the higher symmetry of space group R-3."], "on_the_method": {"known_error": "In our only tests with gaps over 1 eV in r²SCAN, on three oxides and TiCoSb, whose gaps reach 2.2 eV, it fell short of all 14 measured coefficients, typically by a third."}}, "run_times": {"this_property": ["r²SCAN+SOC single point with band energies, 3 runs (10 atoms, 80 k-points): from 15 s (bands at 60 k-points) to 42 s (bands at 306 k-points) on 16 vCPUs (AMD EPYC), summing to 78 s.", "BoltzTraP2, band interpolation and Boltzmann transport (10 atoms, 19 bands, 403 irreducible k-points): 18 s on 4 vCPUs (Intel Xeon).", "BoltzTraP2, band interpolation and search for valleys (10 atoms, 19 bands, 403 irreducible k-points): 5 s on 4 vCPUs (Intel Xeon).", "Together these used 22 vCPU-minutes."]}}